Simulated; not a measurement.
{"formula": "Na2PaMoO6", "space_group": "C2/m", "property": "electric field gradients and quadrupole couplings", "method": {"name": "r²SCAN", "program": "dft", "known_error": "In our tests on 74 crystals, none a known magnet or with a U, 83 quadrupole couplings lay typically 10% from the measured ones, but small ones can be far off, and in four salts with nearly degenerate d orbitals Fe's Mössbauer splittings were mostly 1.6 to 3 times too large."}, "notes": ["The gradients are for atoms at rest. Vzz is the tensor's principal value of largest size. A coupling is the size of eQVzz/h, for the isotope's tabulated quadrupole moment Q (Stone, IAEA, INDC(NDS)-0833, 2021). A site's number counts its element's sites in the structure's order.", "Spin–orbit coupling is left out, which can move the gradients at and beside Pa. In our tests it moved some heavy elements' by next to nothing, and Bi's in Bi₂Se₃ by over half.", "The gradients are those of the magnetic state, whose order, uneven filling of the orbitals or slight distortion can give a site a gradient or an asymmetry that the structure's symmetry forbids. Where it makes a site's atoms differ, the largest is given. An NQR line leaves out the hyperfine field of that order, which would split it.", "The remaining notes are on the crystal's structure and ground state.", "Few compounds of Pa have been made, so a missing competing phase is likelier than usual.", "r²SCAN can choose the wrong magnetic order, or give one to a crystal that really has none."], "caution": "The crystal's structure or ground state is in some doubt; see the notes after the results.", "values": {"sites": {"Na": {"Vzz_1e21_V_per_m2": -0.48, "asymmetry": 0.02, "Vzz_axis": "along c (towards a neighbouring O)", "isotope": "23Na", "quadrupole_coupling_size_MHz": 1.2, "highest_NQR_line_MHz": 0.602}, "Pa": {"Vzz_1e21_V_per_m2": null}, "Mo": {"Vzz_1e21_V_per_m2": 2.39, "asymmetry": 0.6, "isotope": "95Mo", "quadrupole_coupling_size_MHz": 1.27, "highest_NQR_line_MHz": 0.359}, "O1": {"Vzz_1e21_V_per_m2": -0.35, "asymmetry": 0.15, "isotope": "17O", "quadrupole_coupling_size_MHz": 0.218, "highest_NQR_line_MHz": 0.065}, "O2": {"Vzz_1e21_V_per_m2": 2.64, "asymmetry": 0.47, "isotope": "17O", "quadrupole_coupling_size_MHz": 1.63, "highest_NQR_line_MHz": 0.471}}}, "structure": {"cell": {"a": 9.78, "b": 5.793, "c": 5.642, "beta": 125.21}, "sites": [["Na", "4i", 0.2521, 0, 0.7767], ["Pa", "2a", 0, 0, 0], ["Mo", "2d", 0, 0.5, 0.5], ["O", "4i", 0.2742, 0, 0.3772], ["O", "8j", 0.055, 0.257, 0.7965]], "relaxed_in": "r²SCAN", "starting_structure": "a calculated one from the Alexandria database"}, "ground_state": {"method": "r²SCAN", "program": "dft", "energy_above_hull_meV_per_atom": 116, "magnetic_order": "antiferromagnetic"}, "notes_on_the_results": {"notes": ["In 10²¹ V/m², Vzz comes out as +21.3 (asymmetry 0.51) at Pa. That isn't given as a value, since the f shell may be partly filled, and this calculation can't be relied on for which of its orbitals are filled.", "The remaining notes are on the crystal's structure and ground state.", "Without a U, the gap in r²SCAN of a compound with moments on an open d shell can be several times too narrow."]}, "run_times": {"this_property": ["r²SCAN single point with electric field gradients (20 atoms, 360 k-points, spin-polarised): 3.6 min on 16 vCPUs (Intel Xeon)."]}}